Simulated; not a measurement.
{"reaction": "GaMe2(nBu) → GaMe2 + nBu", "what": "Loss of nBu from butyldimethylgallium as a radical, in the gas", "ligands": {"Me": "methyl", "nBu": "butyl"}, "about": "Each species is calculated as one uncharged molecule in vacuum, in its lowest form found, whatever its form in a real solid, liquid or vapour. Molecules are chosen to fill series, and some have never been made.", "series": ["Loss of nBu from MMe2(nBu) as a radical, in the gas", "Loss of X from GaMe2X as a radical, in the gas"], "method": {"program": "The DFT code, in Gaussian basis sets, with all electrons and scalar relativity (X2C).", "structures": "Shapes, conformers and spins were searched with the learned potential OrbMol-v2. The lowest few of each spin were then relaxed in PBE0-D3(BJ), which also gave the harmonic vibrations. That used x2c-TZVPPall on C and H, and the energies' basis on other atoms.", "energies": "Single points on those structures, each with a search for lower electronic states, in x2c-TZVPPall (quadruple zeta from K on) with added diffuse functions, and with no counterpoise correction. Open shells are unrestricted, and so is a singlet where that lowers it. Each species has the spin that is lowest in ωB97M-V, which is the main method. ωB97M(2) is a double hybrid.", "CCSD(T)": "On restricted Hartree–Fock orbitals, in x2c-TZVPPall, plus MP2's change on going to x2c-QZVPPall with added diffuse functions. Hf to Hg instead have cc-pwCVTZ-PP and cc-pwCVQZ-PP, with core potentials. The valence is correlated, with any shells just under it, and the rest is frozen. It isn't extrapolated to a complete basis.", "thermal_terms": "An ideal gas at 1 bar, of rigid rotors with PBE0-D3(BJ)'s unscaled harmonic vibrations. The entropy of modes under about 100 cm⁻¹ is damped by Grimme's formula. Only one conformer counts, so entropies and free energies of floppy molecules are rough. All the methods share these terms, and the spin–orbit shift.", "charges_and_bond_orders": "Intrinsic charges and spin populations come from the DFT code's own form of intrinsic atomic orbitals, and bond orders are Wiberg–Mayer indices in similar orbitals.", "spin_orbit_coupling": "Only degenerate radicals' first-order lowering is counted, from their PBE0 orbitals, or for a free atom from the DFT code's built-in PBE atom."}, "check_against_measurements": "This reaction counts as unchecked, as the check had too few cases like it. On 36 measured main-group bond enthalpies (nearly all to H, halogens or alkyls, and none of them to Ga or In), ωB97M-V is off by a mean of 10 kJ/mol (3.1%), and passes the marks that were set beforehand.", "check_of_the_search": "Of 139 random reactions that were searched again, with 2.5 times the effort and other random starts, 0 of 263 species and 2 of 32 saddles came out over 4 kJ/mol lower. The largest fall in a barrier was 41 kJ/mol (13%). The reaction enthalpies moved by a mean of 0.1 kJ/mol (0.04%). That leaves out 1 whose repeat hadn't ended.", "products_less_reactants": {"enthalpy_at_298_K_kJ_per_mol": {"ωB97M-V": 301.5, "PBE0-D3(BJ)": 288.6, "r²SCAN-D4": 275.4, "ωB97M(2)": 306.9, "CCSD(T)": 307.4}, "agreement": "The 5 values agree on its sign. They span 32 kJ/mol, or 11% of ωB97M-V's.", "its_parts_kJ_per_mol": {"ωB97M-V electronic energy": 315.0, "spin–orbit shift": 0.0, "PBE0-D3(BJ) zero-point energy": -17.1, "heating to 298 K": 3.6}, "PBE0-D3(BJ)_entropy_at_298_K_J_per_mol_K": 195, "ωB97M-V_Gibbs_energy_at_1_bar_kJ_per_mol": {"298 K": 243, "500 K": 202, "700 K": 162}, "D3(BJ)_dispersion's_part_of_PBE0's_value_kJ_per_mol": 14.4}, "the_broken_bond_in_PBE0-D3(BJ)": {"ligand": "nBu", "distances_Å": {"Ga–C": 1.974}, "bond_order": 0.85, "relaxed_force_constant_N_per_m": 219, "ligand's_intrinsic_charge_e": -0.26, "ligand's_Bader_charge_e": -0.42, "electronic_energy_to_part_the_unrelaxed_fragments_kJ_per_mol": 342, "their_relaxation_afterwards_kJ_per_mol": {"the rest": -1, "the ligand": -39}}, "ceilings_on_the_rate": {"method": "A rough ceiling, as no path was searched: the equilibrium constant, times the rate at which the two products would rejoin if every collision of hard spheres 5 Å across did so, and at most kT/h. A barrier to rejoining, a change of spin or the need to line up makes the real rate lower, perhaps by powers of ten. It's the forward rate alone, in the high-pressure limit, so a small molecule at a reactor's pressure can be far slower, and a surface far faster. The rates aren't checked against measurements, and an error of 10 kJ/mol changes one 8-fold at 300 °C. The methods share their entropies, whose error can be tenfold too, and isn't in the spread.", "200 °C": {"log10_of_the_rate_per_s": {"ωB97M-V": -13.2, "PBE0-D3(BJ)": -11.7, "r²SCAN-D4": -10.3, "ωB97M(2)": -13.7, "CCSD(T)": -13.8}, "spread_across_methods_in_powers_of_ten": 3.5, "in_ωB97M-V": {"set_by": "the products' parting", "ΔH_kJ_per_mol": 301, "log10_of_the_prefactor_of_exp(−ΔH/RT)_per_s": 20.1}}, "300 °C": {"log10_of_the_rate_per_s": {"ωB97M-V": -7.3, "PBE0-D3(BJ)": -6.2, "r²SCAN-D4": -5.0, "ωB97M(2)": -7.8, "CCSD(T)": -7.9}, "spread_across_methods_in_powers_of_ten": 2.9, "in_ωB97M-V": {"set_by": "the products' parting", "ΔH_kJ_per_mol": 301, "log10_of_the_prefactor_of_exp(−ΔH/RT)_per_s": 20.0}}, "400 °C": {"log10_of_the_rate_per_s": {"ωB97M-V": -3.3, "PBE0-D3(BJ)": -2.3, "r²SCAN-D4": -1.2, "ωB97M(2)": -3.7, "CCSD(T)": -3.7}, "spread_across_methods_in_powers_of_ten": 2.5, "in_ωB97M-V": {"set_by": "the products' parting", "ΔH_kJ_per_mol": 300, "log10_of_the_prefactor_of_exp(−ΔH/RT)_per_s": 20.0}}}, "species": [{"species": "GaMe2(nBu)", "name": "butyldimethylgallium", "formula": "C6H15Ga", "spin": "singlet", "starts_relaxed": {"by the learned potential": 32, "by DFT, until clearly higher": 3}, "in_PBE0-D3(BJ)": {"bonds_to_the_centre": [{"ligand": "Me", "count": 2, "distances_Å": {"Ga–C": 1.967}, "bond_order": 0.88, "relaxed_force_constant_N_per_m": 224, "ligand's_intrinsic_charge_e": -0.31}, {"ligand": "nBu", "count": 1, "distances_Å": {"Ga–C": 1.974}, "bond_order": 0.85, "relaxed_force_constant_N_per_m": 219, "ligand's_intrinsic_charge_e": -0.26}], "angles_degrees": {"C–Ga–C": [119, 122]}, "centre's_charge_e": {"intrinsic": 0.89, "Bader": 1.31}, "dipole_moment_D": 0.57, "highest_filled_level_eV": -6.92, "orbital_gap_eV": 6.63, "zero_point_energy_kJ_per_mol": 506.7, "entropy_at_298_K_J_per_mol_K": 446, "strongest_harmonic_infrared_bands_[cm⁻¹,km/mol]": [[735, 44], [774, 64], [3054, 62], [3091, 61], [3117, 51]], "atoms_Å": "Ga 0.000 0.000 0.000; C 1.596 0.059 1.148; H 1.371 -0.419 2.107; H 2.425 -0.496 0.704; H 1.925 1.078 1.353; C -0.529 -1.719 -0.799; H -0.883 -2.396 -0.016; H 0.324 -2.205 -1.277; H -1.326 -1.612 -1.535; C 0.811 1.235 -2.640; C -0.309 2.262 -2.589; C -1.499 1.847 -1.732; C -1.143 1.586 -0.270; H 1.581 1.515 -3.361; H 1.335 1.148 -1.678; H 0.437 0.248 -2.925; H -0.657 2.455 -3.608; H 0.089 3.212 -2.218; H -1.950 0.948 -2.170; H -2.262 2.630 -1.804; H -2.063 1.417 0.303; H -0.670 2.471 0.168"}}, {"species": "GaMe2", "name": "dimethylgallium", "formula": "C2H6Ga", "spin": "doublet", "⟨S²⟩_in_ωB97M-V": 0.752, "starts_relaxed": {"by the learned potential": 16, "by DFT, until clearly higher": 1}, "in_PBE0-D3(BJ)": {"bonds_to_the_centre": [{"ligand": "Me", "count": 2, "distances_Å": {"Ga–C": 1.987}, "bond_order": 0.91, "relaxed_force_constant_N_per_m": 194, "ligand's_intrinsic_charge_e": -0.29}], "angles_degrees": {"C–Ga–C": [119]}, "centre's_charge_e": {"intrinsic": 0.59, "Bader": 0.81}, "centre's_intrinsic_spin_population": 0.76, "dipole_moment_D": 0.6, "highest_filled_level_eV": -4.92, "orbital_gap_eV": 3.0, "zero_point_energy_kJ_per_mol": 183.1, "entropy_at_298_K_J_per_mol_K": 323, "strongest_harmonic_infrared_bands_[cm⁻¹,km/mol]": [[501, 15], [542, 47], [774, 46], [3034, 21], [3117, 23]], "atoms_Å": "Ga 0.000 0.000 0.000; C -1.288 1.513 0.033; H -2.284 1.221 0.361; H -0.901 2.288 0.702; H -1.352 1.936 -0.973; C 1.880 0.365 -0.533; H 2.501 -0.528 -0.547; H 2.306 1.087 0.170; H 1.880 0.819 -1.527"}}, {"species": "nBu", "name": "butyl radical", "formula": "C4H9", "smiles": "[CH2]CCC", "spin": "doublet", "⟨S²⟩_in_ωB97M-V": 0.753}], "run_times": ["search over shapes, conformers and spins, with the learned potential OrbMol-v2, 3 runs (9 to 22 atoms): 27 to 134 s each on 4 vCPUs (AMD EPYC).", "PBE0-D3(BJ) relaxations and vibrations, in the DFT code (22 atoms): 290 s on 8 vCPUs (AMD EPYC).", "single points in four functionals, with PBE0's charges and bond orders, in the DFT code (22 atoms): 167 s on 8 vCPUs (Intel Xeon).", "PBE0-D3(BJ) relaxations and vibrations, in the DFT code, 2 runs (9 to 13 atoms): 25 to 87 s each on 4 vCPUs (AMD EPYC).", "single points in four functionals, with PBE0's charges and bond orders, in the DFT code, 2 runs (9 to 13 atoms): 35 to 61 s each on 4 vCPUs (AMD EPYC).", "CCSD(T) in a triple-zeta basis, and MP2 in a quadruple-zeta one, in the DFT code (22 atoms): 282 s on 32 vCPUs (AMD EPYC).", "CCSD(T) in a triple-zeta basis, and MP2 in a quadruple-zeta one, in the DFT code, 2 runs (9 to 13 atoms): 42 to 103 s each on 8 vCPUs (AMD EPYC).", "PBE0-D3(BJ) single points of the two unrelaxed fragments, in the DFT code (9 atoms): 8 s on 4 vCPUs (AMD EPYC)."]}